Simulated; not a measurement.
{"step": "SiCl2N(CH3)2* → N(CH3)2* + SiCl2*", "face": "MnP-type RhSi(011)", "about": "Part of a network of reactions for the thermal atomic layer deposition of RhSi on itself. The slab was cut from the crystal at rev-vdW-DF2's lattice (a = 5.570, b = 3.107, c = 6.393 Å), and is 7.0 Å thick, with its lowest 50% of atoms held and Si outermost. In rev-vdW-DF2 it had the lowest surface energy of 38 endings of 9 low-index faces that aren't polar, each in its smallest cell, at chemical potentials midway between those of the film's equilibria with its two neighbouring solids. In rev-vdW-DF2's tests of this slab with Cl, CO and an adatom, a finer k-mesh than the energies' moved an energy of adsorption by up to 0.02 eV (1.2%), and more held layers by 0.05 eV (3.8%), where the percentages are of those energies' mean size. The film is taken to be this form of the crystal, though it may grow in another, or be amorphous.", "method": "Plane-wave PAW DFT in our DFT code. rev-vdW-DF2 made the structures and vibrations, from starts that learned potentials proposed, and r²SCAN+rVV10, optB88-vdW and RPBE are single points on those structures. optB88-vdW is close kin to rev-vdW-DF2, so their agreement shows little, and RPBE has no dispersion, so it binds large fragments too weakly. A star marks what is adsorbed. Each fragment is alone in its cell on a clean face, where a film that grows is crowded and rough. Energies are electronic, with no zero-point energy unless they say so. The slab is Rh48Si48, with its lowest 48 atoms held, in a cell of 1.58 nm² by 25 Å, with a dipole correction. Its k-mesh is 2×2 shifted for structures and 2×2 shifted for energies, which are extrapolated from a Gaussian smearing of 0.2 eV. Each energy had a search for lower electronic states. rev-vdW-DF2's also tested for a magnet, and the other methods have spin only where it found one. Wavenumbers are with the slab held still, so by the reduced mass the stretch of a bond to one of its atoms is too low, by up to about half where that atom is much the lighter. Reactants and products are each at their lowest found, and apart, from runs that aren't among those timed here. Atoms count as bonded within 1.22 times the sum of their covalent radii plus 0.1 Å, and hollows of different stacking aren't told apart.", "search": "The learned potential PET-MAD began 18 scans and 40 guesses with the bonds half made, and refined the lowest, which it also tried at 24 other places. Another learned potential climbed from 32 copies of the lowest tops. DFT tried 4 of the lowest paths, and a lower one may exist. Moves between sites and conformers are taken to be faster than the step. One calculator jumped between all these structures, which is the likely cause of any warning on its trajectory's energy.", "known_errors": ["Against 15 barriers of small molecules on Ru, Rh, Ir and NiAl, derived from measurements (three are those of functionals that match molecular beams, one of them RPBE), the mean absolute error was 0.41 eV (46% of the mean size) in rev-vdW-DF2, 0.50 (55%) in r²SCAN+rVV10, 0.35 (39%) in optB88-vdW and 0.16 (18%) in RPBE. On average rev-vdW-DF2 put the 7 from the gas 0.56 eV (77%) too low, the 5 splittings on the surface 0.29 eV (31%) too low and the 3 recombinations 0.28 eV (22%) too high. In rev-vdW-DF2, 29 differences between them of over 0.2 eV (0.87 on average) were 58% off, and 86% had the right sign. So rev-vdW-DF2 missed our pass mark (0.2 eV and 25%, with differences under 50% off and 85% right in sign). RPBE met it. Trends between faces are barely tested. No measured case had a halogen, a precursor or a large ligand, or was on Mo or a silicide.", "A random 162 steps were searched again on PET-MAD alone, about three times as hard and from another seed. In rev-vdW-DF2 its top was over 0.1 eV lower (about 14% of a typical barrier) in 24, and that much higher in 11. Only 10 of the lower ones were converged saddles that lead to the products, and those were at most 0.5 eV lower.", "As a test of the program alone, VASP made r²SCAN+rVV10 single points on the same structures for 1099 steps of smaller fragments without spin. Its barriers differed from our DFT code's by a mean 0.004 eV (0.6% of their mean size), and by at most 0.03."], "outcome": "The top is a saddle that was converged on DFT's forces, with a negative curvature along its mode. DFT relaxations from its two sides gave the structures before and after it. Those could stop at 0.05 eV/Å, so either may be a shelf and no true minimum.", "top_above_the_reactants_eV": {"rev-vdW-DF2": 0.41, "r²SCAN+rVV10": 0.53, "optB88-vdW": 0.42, "RPBE": 0.39, "range": "0.14 eV, 32% of their mean size (0.12 eV without RPBE)"}, "reaction_energy_eV": {"rev-vdW-DF2": 0.25, "r²SCAN+rVV10": 0.34, "optB88-vdW": 0.23, "RPBE": -0.05, "range": "0.39 eV, 179% of their mean size (0.11 eV without RPBE)", "signs": "differ, but only by RPBE's"}, "rates": {"about": "By transition-state theory, at kT/h over the highest in free energy of the top and the two sides, with no tunnelling, diffusion or count of equivalent paths. Where two fragments meet, a constant is per site, and is to be multiplied by both coverages. The adsorbate's atoms vibrate harmonically on a rigid slab, with imaginary modes and those under 50 cm⁻¹ raised to that, which understates the entropy of what is loosely bound.", "°C": [200, 300, 400], "forward": {"rev-vdW-DF2_zero_point_change_to_the_top_eV": -0.05, "rev-vdW-DF2_prefactor_over_the_top_at_300_°C_per_s": "1.1e+13", "log10_rate_constant_per_s": {"rev-vdW-DF2": [9.1, 9.8, 10.3], "r²SCAN+rVV10": [7.8, 8.8, 9.5], "optB88-vdW": [9.1, 9.8, 10.3], "RPBE": [9.4, 10.1, 10.5], "range": [1.6, 1.3, 1.0], "range_without_RPBE": [1.3, 1.0, 0.8]}}, "backward": {"rev-vdW-DF2_zero_point_change_to_the_top_eV": 0.02, "rev-vdW-DF2_prefactor_over_the_top_at_300_°C_per_s": "1.9e+11", "log10_rate_constant_per_s": {"rev-vdW-DF2": [9.3, 9.6, 9.9], "r²SCAN+rVV10": [8.9, 9.3, 9.6], "optB88-vdW": [9.1, 9.4, 9.7], "RPBE": [6.4, 7.3, 7.8], "range": [2.9, 2.3, 2.1], "range_without_RPBE": [0.4, 0.3, 0.3]}}}, "in_rev-vdW-DF2": {"apart": {"SiCl2N(CH3)2*": "N to 1 Si; Si to 1 Rh and 1 Si", "N(CH3)2*": "N to 1 Si", "SiCl2*": "Si to 2 Rh"}, "along_the_path": {"before": {"eV_against_the_top_on_the_structures_mesh": -0.36, "parting_N5–Si10_Å": 1.94, "bonded": "N to 1 Si; Si to 1 Rh and 1 Si"}, "top": {"eV_against_the_top_on_the_structures_mesh": 0.0, "parting_N5–Si10_Å": 2.57, "bonded": "N to 1 Si; Si to 2 Rh"}, "after": {"eV_against_the_top_on_the_structures_mesh": -0.35, "parting_N5–Si10_Å": 3.77, "bonded": "N to 1 Si; Si to 2 Rh"}}, "at_the_top": {"bonds_to_the_slab_Å": {"N5–Si(s)": [1.83], "Si10–Rh(s)": [2.27, 2.71]}, "own_bonds_Å": {"C1–N5": 1.47, "N5–C6": 1.47, "Si10–Cl11": 2.1, "Si10–Cl12": 2.1}, "bader_charge_e": -0.31, "bader_charges_e": {"C1": 0.31, "N5": -1.35, "C6": 0.31, "Si10": 1.77, "Cl11": -0.73, "Cl12": -0.72}, "work_function_eV": {"clean": 4.84, "with_it": 4.56}, "d_band_centre_of_the_bonded_atoms_when_clean_eV": -2.06, "largest_move_of_a_slab_atom_Å": 0.23, "wavenumbers_cm-1": "176i 36 60 79 110 134 141 162 188 226 243 246 290 299 368 482 503 527 898 1017 1067 1115 1124 1209 1380 1405 1411 1426 1433 1445 2899 2906 2957 2979 2990 3023", "structure_Å": "C1 0.00 0.00 2.84; H2 -0.18 0.97 2.36; H3 1.09 -0.12 3.00; H4 -0.50 -0.01 3.82; N5 -0.52 -1.09 2.01; C6 -0.30 -2.38 2.69; H7 -0.70 -3.21 2.09; H8 -0.80 -2.38 3.67; H9 0.78 -2.56 2.84; Si10 -3.00 -0.80 1.36; Cl11 -3.04 0.95 2.52; Cl12 -3.64 -2.26 2.74; Si(s) -0.16 -1.03 0.22; Rh(s) -2.41 -1.38 -0.75; Rh(s) -5.00 -0.38 -0.42"}}, "run_times": ["a search for a fragment's poses with the learned potential PET-MAD (108 atoms): 544 s on 16 vCPUs (AMD EPYC).", "a search for a step's saddles with the learned potential PET-MAD (108 atoms): 690 s on 16 vCPUs (Intel Xeon).", "rev-vdW-DF2 search for a saddle and its ends in our DFT code, with the learned potential PET-MAD choosing the steps, 2 runs (108 atoms): 1,048 to 1,193 s each on 16 vCPUs (AMD EPYC).", "rev-vdW-DF2 relaxation of a slab in our DFT code (96 atoms): 34 s on 16 vCPUs (AMD EPYC).", "rev-vdW-DF2 single point on a slab in our DFT code, with a search for lower electronic states, 3 runs (96 to 108 atoms): 30 to 276 s each on 16 vCPUs (AMD EPYC).", "r²SCAN+rVV10 single point on a slab in our DFT code, with a search for lower electronic states, 2 runs (96 to 108 atoms): 138 to 387 s each on 16 vCPUs (AMD EPYC, Intel Xeon).", "optB88-vdW single point on a slab in our DFT code, with a search for lower electronic states, 2 runs (96 to 108 atoms): 26 to 45 s each on 16 vCPUs (AMD EPYC).", "RPBE single point on a slab in our DFT code, with a search for lower electronic states, 2 runs (96 to 108 atoms): 19 to 45 s each on 16 vCPUs (AMD EPYC).", "searches for saddles and their ends with a learned potential, and not DFT (108 atoms): 12 s on one shared H100.", "rev-vdW-DF2 force constants of an adsorbate by finite differences in our DFT code, 2 runs (108 atoms): 898 to 1,511 s each on 16 vCPUs (AMD EPYC)."]}